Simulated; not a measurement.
{"step": "SiH* → H* + Si*", "face": "Ir(211)", "about": "Part of a network of reactions for the thermal atomic layer deposition of Ir on itself. The slab was cut from the crystal at rev-vdW-DF2's lattice (a = 3.859 Å), and is 8.5 Å thick, with its lowest 50% of atoms held. It has (111) terraces three atoms wide, between (100) steps. In rev-vdW-DF2's tests of this slab with Cl, CO and an adatom, a finer k-mesh than the energies' moved an energy of adsorption by up to 0.008 eV (0.4%), a wider cell (where the site was the same) by 0.009 eV (0.5%), and more held layers by 0.02 eV (1.2%), where the percentages are of those energies' mean size.", "method": "Plane-wave PAW DFT in our DFT code. rev-vdW-DF2 made the structures and vibrations, from starts that learned potentials proposed, and r²SCAN+rVV10, optB88-vdW and RPBE are single points on those structures. optB88-vdW is close kin to rev-vdW-DF2, so their agreement shows little, and RPBE has no dispersion, so it binds large fragments too weakly. A star marks what is adsorbed. Each fragment is alone in its cell on a clean face, where a film that grows is crowded and rough. Energies are electronic, with no zero-point energy unless they say so. The slab is Ir72, with its lowest 36 atoms held, in a cell of 1.09 nm² by 22.5 Å, with a dipole correction. Its k-mesh is 2×2 shifted for structures and 3×3 shifted for energies, which are extrapolated from a Gaussian smearing of 0.2 eV. Each energy had a search for lower electronic states. rev-vdW-DF2's also tested for a magnet, and the other methods have spin only where it found one. Wavenumbers are with the slab held still, so by the reduced mass the stretch of a bond to one of its atoms is too low, by up to about half where that atom is much the lighter. Reactants and products are each at their lowest found, and apart, from runs that aren't among those timed here. Atoms count as bonded within 1.22 times the sum of their covalent radii plus 0.1 Å, and hollows of different stacking aren't told apart.", "search": "The learned potential PET-MAD began 18 scans and 40 guesses with the bonds half made, and refined the lowest, which it also tried at 24 other places. Another learned potential climbed from 32 copies of the lowest tops. DFT tried 1 of the lowest paths, and a lower one may exist. Moves between sites and conformers are taken to be faster than the step. One calculator jumped between all these structures, which is the likely cause of any warning on its trajectory's energy.", "known_errors": ["Against 15 barriers of small molecules on Ru, Rh, Ir and NiAl, derived from measurements (three are those of functionals that match molecular beams, one of them RPBE), the mean absolute error was 0.41 eV (46% of the mean size) in rev-vdW-DF2, 0.50 (55%) in r²SCAN+rVV10, 0.35 (39%) in optB88-vdW and 0.16 (18%) in RPBE. On average rev-vdW-DF2 put the 7 from the gas 0.56 eV (77%) too low, the 5 splittings on the surface 0.29 eV (31%) too low and the 3 recombinations 0.28 eV (22%) too high. In rev-vdW-DF2, 29 differences between them of over 0.2 eV (0.87 on average) were 58% off, and 86% had the right sign. So rev-vdW-DF2 missed our pass mark (0.2 eV and 25%, with differences under 50% off and 85% right in sign). RPBE met it. Trends between faces are barely tested. No measured case had a halogen, a precursor or a large ligand, or was on Mo or a silicide.", "A random 162 steps were searched again on PET-MAD alone, about three times as hard and from another seed. In rev-vdW-DF2 its top was over 0.1 eV lower (about 14% of a typical barrier) in 24, and that much higher in 11. Only 10 of the lower ones were converged saddles that lead to the products, and those were at most 0.5 eV lower.", "As a test of the program alone, VASP made r²SCAN+rVV10 single points on the same structures for 1099 steps of smaller fragments without spin. Its barriers differed from our DFT code's by a mean 0.004 eV (0.6% of their mean size), and by at most 0.03."], "outcome": "The top is a saddle that was converged on DFT's forces, with a negative curvature along its mode. DFT relaxations from its two sides gave the structures before and after it. Those could stop at 0.05 eV/Å, so either may be a shelf and no true minimum.", "top_above_the_reactants_eV": {"rev-vdW-DF2": 0.26, "r²SCAN+rVV10": 0.29, "optB88-vdW": 0.29, "RPBE": 0.3, "range": "0.04 eV, 14% of their mean size (0.03 eV without RPBE)"}, "reaction_energy_eV": {"rev-vdW-DF2": -0.36, "r²SCAN+rVV10": -0.36, "optB88-vdW": -0.31, "RPBE": -0.31, "range": "0.05 eV, 15% of their mean size (0.05 eV without RPBE)", "signs": "agree"}, "rates": {"about": "By transition-state theory, at kT/h over the highest in free energy of the top and the two sides, with no tunnelling, diffusion or count of equivalent paths. Where two fragments meet, a constant is per site, and is to be multiplied by both coverages. The adsorbate's atoms vibrate harmonically on a rigid slab, with imaginary modes and those under 50 cm⁻¹ raised to that, which understates the entropy of what is loosely bound.", "°C": [200, 300, 400], "forward": {"rev-vdW-DF2_zero_point_change_to_the_top_eV": -0.06, "rev-vdW-DF2_prefactor_over_the_top_at_300_°C_per_s": "7.9e+12", "log10_rate_constant_per_s": {"rev-vdW-DF2": [10.7, 11.1, 11.4], "r²SCAN+rVV10": [10.4, 10.8, 11.2], "optB88-vdW": [10.4, 10.9, 11.2], "RPBE": [10.3, 10.8, 11.1], "range": [0.4, 0.3, 0.3], "range_without_RPBE": [0.3, 0.3, 0.2]}}, "backward": {"rev-vdW-DF2_zero_point_change_to_the_top_eV": -0.02, "rev-vdW-DF2_prefactor_over_the_top_at_300_°C_per_s": "6.8e+12", "log10_rate_constant_per_s": {"rev-vdW-DF2": [6.4, 7.6, 8.4], "r²SCAN+rVV10": [6.1, 7.3, 8.2], "optB88-vdW": [6.7, 7.8, 8.6], "RPBE": [6.6, 7.7, 8.5], "range": [0.6, 0.5, 0.4], "range_without_RPBE": [0.6, 0.5, 0.4]}}}, "in_rev-vdW-DF2": {"apart": {"SiH*": "Si to 5 Ir", "H*": "H to 2 Ir", "Si*": "Si to 5 Ir"}, "along_the_path": {"before": {"eV_against_the_top_on_the_structures_mesh": -0.26, "parting_Si1–H2_Å": 1.5, "bonded": "Si to 5 Ir"}, "top": {"eV_against_the_top_on_the_structures_mesh": 0.0, "parting_Si1–H2_Å": 1.59, "bonded": "Si to 5 Ir"}, "after": {"eV_against_the_top_on_the_structures_mesh": -0.2, "parting_Si1–H2_Å": 2.79, "bonded": "Si to 5 Ir; H to 1 Ir"}}, "at_the_top": {"bonds_to_the_slab_Å": {"Si1–Ir(s)": [2.42, 2.42, 2.46, 2.46, 2.81]}, "own_bonds_Å": {"Si1–H2": 1.59}, "bader_charge_e": 0.8, "bader_charges_e": {"Si1": 1.3, "H2": -0.49}, "work_function_eV": {"clean": 5.53, "with_it": 5.43}, "d_band_centre_of_the_bonded_atoms_when_clean_eV": -2.1, "largest_move_of_a_slab_atom_Å": 0.11, "wavenumbers_cm-1": "562i 259 261 322 605 1624", "structure_Å": "Si1 0.00 0.00 0.55; H2 0.92 1.12 1.22; Ir(s) 1.31 -0.62 -1.39; Ir(s) -0.87 1.16 -1.39; Ir(s) 1.62 1.98 -0.62; Ir(s) -2.31 -0.64 0.03; Ir(s) -0.17 -2.40 0.03"}}, "run_times": ["a search for a fragment's poses with the learned potential PET-MAD (74 atoms): 234 s on 16 vCPUs (Intel Xeon).", "a search for a step's saddles with the learned potential PET-MAD (74 atoms): 358 s on 16 vCPUs (AMD EPYC).", "rev-vdW-DF2 search for a saddle and its ends in our DFT code, with the learned potential PET-MAD choosing the steps (74 atoms): 343 s on 16 vCPUs (AMD EPYC).", "rev-vdW-DF2 relaxation of a slab in our DFT code (72 atoms): 37 s on 16 vCPUs (AMD EPYC).", "rev-vdW-DF2 single point on a slab in our DFT code, with a search for lower electronic states, 3 runs (72 to 74 atoms): 26 to 293 s each on 16 vCPUs (AMD EPYC).", "r²SCAN+rVV10 single point on a slab in our DFT code, with a search for lower electronic states, 2 runs (72 to 74 atoms): 165 to 234 s each on 16 vCPUs (AMD EPYC).", "optB88-vdW single point on a slab in our DFT code, with a search for lower electronic states, 2 runs (72 to 74 atoms): 40 to 54 s each on 16 vCPUs (AMD EPYC, Intel Xeon).", "RPBE single point on a slab in our DFT code, with a search for lower electronic states, 2 runs (72 to 74 atoms): 47 to 84 s each on 16 vCPUs (AMD EPYC, Intel Xeon).", "searches for saddles and their ends with a learned potential, and not DFT (74 atoms): 19 s on one shared H100.", "rev-vdW-DF2 force constants of an adsorbate by finite differences in our DFT code (74 atoms): 162 s on 16 vCPUs (AMD EPYC)."]}